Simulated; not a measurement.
{"defect": "N in place of O", "place": "1.3 Å into the amorphous HfO₂ from interface 1, amorphous HfO₂ under amorphous SiO₂", "stack": "amorphous HfO₂ on amorphous SiO₂", "series": ["N on the O site in a stack of amorphous HfO₂ on amorphous SiO₂, by its depth at interface 1, amorphous HfO₂ under amorphous SiO₂"], "model": "The clean cell has 225 atoms and is 11.0 × 11.0 Å in the plane. It repeats 12 Å of amorphous HfO₂ and 12 Å of amorphous SiO₂, with no vacuum. The periodic stack has 12 Å of amorphous HfO₂ and 12 Å of amorphous SiO₂, with two abrupt interfaces and no hydrogen. Both glasses were melted and quenched together, with walls to keep their cations from mixing, on the learned potential NEP89, and then annealed on the learned potential PET-MAD, while a restraint kept the layers from polarising along the normal. This one was chosen from 12 that r²SCAN relaxed, by their energies, gaps, built-in fields and odd coordinations. r²SCAN aged it by keeping whichever of 441 local disturbances lowered it, and relaxed its atoms and its period at a fixed area. It is one model of many possible local structures.", "method": "Plane-wave PAW DFT in our DFT code, with waves that fade out about a cutoff of 510 eV and end at 561, the one k-point (¼, ¼, ¼) and 0.01 eV of Gaussian smearing. The meta-GGA r²SCAN and the screened hybrid HSE06 each relaxed all the atoms, at a fixed lattice. The learned potential PET-MAD, which knows no charge, relaxed 42 starts near this site and proposed 9 forms. Rough neutral single points, and then the relaxed states' orbitals, suggested which charges could be stable with the Fermi level between about -0.8 and 6.7 eV on HSE06's scale below. No charge past ±4 was tried, nor past ±2 in a cell that differs from the clean one only by an O atom or an added H. This case is an exception, as its search went on to +5. r²SCAN relaxed the likeliest forms, and some that were built by rule, with the charge +5, +4, +3, +2, +1, 0 or −1. In each charge that it held, it also relaxed any new form among the lowest two that another learned potential found from those forms and 32 or more distortions. That search had two rounds, whose starts and forms are counted together, repeats included. The second had more and other distortions, and handed up to twice as many forms to r²SCAN. In the end, in the model of the images, one Gaussian and its dipole were replaced, unless that gave a lower energy, by three Gaussian charges of either sign, at the defect's centre and 4 Å above and below it, which add up to its own and are fitted to the far atoms' potential. The forms were then ranked again. HSE06 relaxed the lowest of them and further starts, with the charge +5, +4, +3, +2, +1, 0 or −1. Each charge's lowest state was then solved again, in every functional, with a free spin and a search for lower electronic states. A charge counts only if it stays at the defect. Its periodic images are removed by this study's own solution of Komsa and Pasquarello's model, with a Gaussian charge and a fitted dipole between layers of calculated permittivity, lined up at the far atoms. As a check, HSE06 relaxed each state again in a cell of twice the area, without that search. A layer's band edges are calculated apart, in the same functional on a k-mesh, and lined up by the potential at its inner atoms. They are the bulk material's, and lack a thin layer's confinement, though a monolayer's are those of the lone sheet. A crystal's have r²SCAN's shift from spin–orbit coupling, which nothing else has, and a glass's lie in the tails of its bands. No energy has vibrations or temperature.", "known_errors": "Against 10 measured levels of dangling bonds at Si and SiC under SiO₂, HSE06 was 0.58 eV off on average (28% of the gap). That failed our check, as it did no better between like cases than predicting no change. On Si its +1/0 levels were on average 0.31 eV too low (28%), and its 0/−1 levels 0.13 eV too high (12%). On SiC those of a C adatom over a second-layer C, which may not be the measured centre, were 2.01 eV too high (62%). Against 46 measured levels of main-group defects in bulk crystals, placed in the middle of such stacks' channels, HSE06 gave a value for 43, and was 0.13 eV off on average (7% of the gap). That missed our marks, but beat predicting no change between like cases. Against 24 measured levels of transition metals placed likewise, HSE06 was 0.18 eV off on average (13% of the gap). That passed our check. Against 9 measured levels in insulators, which are less surely assigned, HSE06 gave a value for 7, and was 0.54 eV off on average (8% of the insulator's calculated gap), mostly too low. That missed our marks, but beat predicting no change between like cases. Against 36 measured valence offsets at insulators, HSE06 was 0.73 eV off on average (36% of their size), mostly too low. That missed our marks, but beat predicting no change between like cases. HSE06's isotropic hyperfine couplings were a median of 22% from 9 measured ones. That missed our marks, but beat predicting no change between like cases. This stack's HSE06 barrier for holes from amorphous HfO₂ into amorphous SiO₂, as a mean over its interfaces, is 0.37 eV (36%) under the median of 2 laboratories' measurements. A 4×4 k-mesh moved r²SCAN's formation energies of seven defects by up to 0.03 eV (about 1%) in a stack on Si that is 12 Å wide, and a Si vacancy's by 0.18 eV (about 5%) in one of 11 Å. The search for forms had one round unless the method says two, and it can miss a lower one, above all in a glass. After one round, a harder search put some charge over 0.1 eV lower in r²SCAN in 18 of 70 random defects, by 0.55 eV on average (19% of those formation energies) and up to 1.3. After two, a third round did so in 8 of 50 others, by 0.47 eV on average (23% of those formation energies) and up to 1.0. A state with fewer than two unpaired electrons had our DFT code's light search for lower electronic states, and its standard one lowered none of 180 such states. In 139 defects, VASP's r²SCAN levels on the same structures differed by 0.02 eV on average (0.8% of the first layer's HSE06 gap).", "notes": ["In HSE06 these atoms have left their sites in the clean stack, by up to 2.5 Å: in charge +5 and +4, Hf40 and O78; in charge +3, Hf40, O50 and O98; in charge +2 and +1, O50 and O98. The energies and levels of such a charge include that rearrangement.", "In charge +3 and +1 the atoms ended in different forms in HSE06 and r²SCAN, so part of their difference is one of structure.", "In HSE06's charge +5, +4, +2 and +1 the stack has rebonded well beyond the defect, and an atom over 5 Å away has moved by over 1 Å. Its energy and levels include that rearrangement.", "A cell of twice the area moves HSE06's energy of charge +1 by +0.54 eV, so the values aren't converged to better than that.", "In a cell of twice the area, charge +1 relaxed to other bonds, which is part of its change there.", "In HSE06's charge +5 and +4 the atoms that have moved or rebonded reach nearly or right across the cell, so that form may need its own periodic images. ", "In HSE06 the far atoms' potential fits the model of charge +5, +4 and +3 poorly, so its correction is less sure.", "In the cell of twice the area, the stack rearranged far from the defect in charge +3, +2 and 0, so that gives no check."], "conventions": "Edges, levels and orbitals count from each functional's own valence edge of amorphous HfO₂, where that layer comes nearest to the defect. A formation energy has the Fermi level there, and exchanges atoms with N₂ molecules and O₂ molecules. Atoms keep their numbers in the clean stack. The near atoms' places count from the defect's centre, with z across the layers. Each is at its periodic image nearest that, so a bond may cross the cell's edge. An IAO charge is an atom's charge in our DFT code's intrinsic atomic orbitals. A distortion includes any shift of whole layers against each other, which so small a cell can exaggerate.", "the_site_in_the_clean_stack_in_HSE06": {"atoms": [{"atom": "O222", "bonds_angstrom": ["Hf 2.018", "Hf 2.045", "Hf 2.130"], "bond_angles_degrees": [106.0, 114.4, 135.5], "iao_charge": -0.75}]}, "band_edges_eV": {"HSE06": {"amorphous HfO₂": {"valence": 0.0, "conduction": 5.55}, "amorphous SiO₂": {"valence": -0.81, "conduction": 6.66}}, "HISS": {"amorphous HfO₂": {"valence": 0.0, "conduction": 6.36}, "amorphous SiO₂": {"valence": -0.92, "conduction": 7.62}}, "TASK": {"amorphous HfO₂": {"valence": 0.0, "conduction": 5.32}, "amorphous SiO₂": {"valence": -0.83, "conduction": 7.67}}, "r²SCAN": {"amorphous HfO₂": {"valence": 0.0, "conduction": 4.44}, "amorphous SiO₂": {"valence": -0.73, "conduction": 5.63}}}, "lowest held charges as the Fermi level rises through the gap of amorphous HfO₂": {"HSE06": ["+5", "+4", "+2", "−1"], "HISS": ["+5", "+4", "+2", "−1"], "TASK": ["+5", "+2", "−1"], "r²SCAN": ["+5", "+4", "+2", "−1"]}, "charge_transition_levels": [{"charges": "+5/+4", "eV": {"HSE06": 1.82, "HISS": 2.22, "TASK": 1.33, "r²SCAN": 0.96}, "against amorphous HfO₂": {"in the gap": ["HSE06", "HISS", "TASK", "r²SCAN"]}, "in_HSE06": {"both_charges_can_be_the_lowest": true, "note": "The two charges differ in their bonds, so the distortion and any relaxation energy include that rebonding, which may have a barrier.", "from the edges of amorphous HfO₂, eV": {"over_valence": 1.82, "under_conduction": 3.74}, "from the edges of amorphous SiO₂, eV": {"over_valence": 2.63, "under_conduction": 4.84}, "at the fixed atoms of charge +5": {"vertical_level_eV": 3.47, "relaxation_energy_eV": 1.65}, "at the fixed atoms of charge +4": {"vertical_level_eV": 0.09, "relaxation_energy_eV": 1.73}}}, {"charges": "+4/+3", "eV": {"HSE06": 2.61, "HISS": 3.2, "TASK": 1.71, "r²SCAN": 1.62}, "against amorphous HfO₂": {"in the gap": ["HSE06", "HISS", "TASK", "r²SCAN"]}, "in_HSE06": {"both_charges_can_be_the_lowest": false, "note": "The two charges differ in their bonds, so the distortion and any relaxation energy include that rebonding, which may have a barrier.", "from the edges of amorphous HfO₂, eV": {"over_valence": 2.61, "under_conduction": 2.94}, "from the edges of amorphous SiO₂, eV": {"over_valence": 3.43, "under_conduction": 4.04}, "at the fixed atoms of charge +4": {"vertical_level_eV": 4.42, "relaxation_energy_eV": 1.81}}}, {"charges": "+4/+2", "eV": {"HSE06": 1.94, "HISS": 2.48, "TASK": 1.3, "r²SCAN": 1.08}, "against amorphous HfO₂": {"in the gap": ["HSE06", "HISS", "TASK", "r²SCAN"]}, "in_HSE06": {"both_charges_can_be_the_lowest": true, "note": "The two charges differ in their bonds, so the distortion and any relaxation energy include that rebonding, which may have a barrier.", "from the edges of amorphous HfO₂, eV": {"over_valence": 1.94, "under_conduction": 3.61}, "from the edges of amorphous SiO₂, eV": {"over_valence": 2.75, "under_conduction": 4.72}}}, {"charges": "+3/+2", "eV": {"HSE06": 1.27, "HISS": 1.75, "TASK": 0.89, "r²SCAN": 0.55}, "against amorphous HfO₂": {"in the gap": ["HSE06", "HISS", "TASK", "r²SCAN"]}, "in_HSE06": {"both_charges_can_be_the_lowest": false, "note": "The two charges differ in their bonds, so the distortion and any relaxation energy include that rebonding, which may have a barrier.", "from the edges of amorphous HfO₂, eV": {"over_valence": 1.27, "under_conduction": 4.29}, "from the edges of amorphous SiO₂, eV": {"over_valence": 2.08, "under_conduction": 5.39}, "at the fixed atoms of charge +3": {"vertical_level_eV": 3.24, "relaxation_energy_eV": 1.98}, "at the fixed atoms of charge +2": {"vertical_level_eV": -0.33, "relaxation_energy_eV": 1.6}}}, {"charges": "+2/+1", "eV": {"HSE06": 2.51, "HISS": 3.09, "TASK": 1.92, "r²SCAN": 1.72}, "against amorphous HfO₂": {"in the gap": ["HSE06", "HISS", "TASK", "r²SCAN"]}, "in_HSE06": {"both_charges_can_be_the_lowest": false, "from the edges of amorphous HfO₂, eV": {"over_valence": 2.51, "under_conduction": 3.05}, "from the edges of amorphous SiO₂, eV": {"over_valence": 3.32, "under_conduction": 4.15}, "at the fixed atoms of charge +2": {"vertical_level_eV": 3.87, "relaxation_energy_eV": 1.36}, "at the fixed atoms of charge +1": {"vertical_level_eV": 1.12, "relaxation_energy_eV": 1.38}}}, {"charges": "+2/−1", "eV": {"HSE06": 2.18, "HISS": 2.7, "TASK": 1.4, "r²SCAN": 1.36}, "against amorphous HfO₂": {"in the gap": ["HSE06", "HISS", "TASK", "r²SCAN"]}, "in_HSE06": {"both_charges_can_be_the_lowest": true, "note": "The two charges differ in their bonds, so the distortion and any relaxation energy include that rebonding, which may have a barrier.", "from the edges of amorphous HfO₂, eV": {"over_valence": 2.18, "under_conduction": 3.38}, "from the edges of amorphous SiO₂, eV": {"over_valence": 2.99, "under_conduction": 4.48}}}, {"charges": "+1/0", "eV": {"HSE06": 2.07, "HISS": 2.39, "TASK": 1.0, "r²SCAN": 1.13}, "against amorphous HfO₂": {"in the gap": ["HSE06", "HISS", "TASK", "r²SCAN"]}, "in_HSE06": {"both_charges_can_be_the_lowest": false, "note": "The two charges differ in their bonds, so the distortion and any relaxation energy include that rebonding, which may have a barrier.", "from the edges of amorphous HfO₂, eV": {"over_valence": 2.07, "under_conduction": 3.49}, "from the edges of amorphous SiO₂, eV": {"over_valence": 2.88, "under_conduction": 4.59}, "at the fixed atoms of charge 0": {"vertical_level_eV": -0.32, "relaxation_energy_eV": 2.39}}}, {"charges": "0/−1", "eV": {"HSE06": 1.96, "HISS": 2.62, "TASK": 1.27, "r²SCAN": 1.21}, "against amorphous HfO₂": {"in the gap": ["HSE06", "HISS", "TASK", "r²SCAN"]}, "in_HSE06": {"both_charges_can_be_the_lowest": false, "note": "The two charges differ in their bonds, so the distortion and any relaxation energy include that rebonding, which may have a barrier.", "from the edges of amorphous HfO₂, eV": {"over_valence": 1.96, "under_conduction": 3.6}, "from the edges of amorphous SiO₂, eV": {"over_valence": 2.77, "under_conduction": 4.7}, "at the fixed atoms of charge 0": {"vertical_level_eV": 3.34, "relaxation_energy_eV": 1.39}, "at the fixed atoms of charge −1": {"vertical_level_eV": 0.57, "relaxation_energy_eV": 1.38}}}], "U = E(q+1) + E(q−1) − 2E(q), in eV, by q": {"+4": {"HSE06": 0.8, "HISS": 0.98, "TASK": 0.38, "r²SCAN": 0.66}, "+3": {"HSE06": -1.35, "HISS": -1.44, "TASK": -0.82, "r²SCAN": -1.07}, "+2": {"HSE06": 1.24, "HISS": 1.34, "TASK": 1.03, "r²SCAN": 1.17}, "+1": {"HSE06": -0.44, "HISS": -0.7, "TASK": -0.91, "r²SCAN": -0.58}, "0": {"HSE06": -0.11, "HISS": 0.24, "TASK": 0.27, "r²SCAN": 0.08}}, "charge_states": [{"charge": "+5", "formation_energy_eV": {"HSE06": -4.92, "HISS": -7.19, "r²SCAN": -0.65}, "in_HSE06": {"net_spin_moment_mu_B": 0, "atoms": [{"atom": "N226", "bonds_angstrom": {"O114": 1.207, "O50": 1.25, "Hf20": 2.372}, "bond_angles_degrees": [116.1, 116.4, 127.3], "iao_charge": 0.33}, {"atom": "Hf3", "bonds_angstrom": {"O80": 1.994, "O78": 2.011, "O79": 2.021, "O120": 2.09, "O109": 2.147, "O97": 2.176}, "iao_charge": 1.48, "iao_charge_in_the_clean_stack": 1.56}, {"atom": "O114", "bonds_angstrom": {"N226": 1.207, "Hf24": 2.25}, "bond_angles_degrees": [113.1], "iao_charge": -0.24, "iao_charge_in_the_clean_stack": -0.81}, {"atom": "Hf6", "bonds_angstrom": {"O107": 1.934, "O171": 2.102, "O80": 2.118, "O77": 2.125, "O119": 2.136, "O191": 2.255}, "iao_charge": 1.6, "iao_charge_in_the_clean_stack": 1.6}, {"atom": "O98", "bonds_angstrom": {"Hf14": 2.059, "Hf34": 2.096, "Hf40": 2.14}, "bond_angles_degrees": [108.1, 110.7, 119.9], "iao_charge": -0.79, "iao_charge_in_the_clean_stack": -0.76}, {"atom": "Hf9", "bonds_angstrom": {"O160": 2.005, "O184": 2.012, "O113": 2.071, "O163": 2.096, "O56": 2.154}, "iao_charge": 1.63, "iao_charge_in_the_clean_stack": 1.58}, {"atom": "O204", "bonds_angstrom": {"Hf11": 2.084, "Hf13": 2.13, "Hf12": 2.133}, "bond_angles_degrees": [98.5, 127.6, 128.6], "iao_charge": -0.78, "iao_charge_in_the_clean_stack": -0.78}, {"atom": "Hf10", "bonds_angstrom": {"O179": 1.895, "O215": 2.029, "O177": 2.07, "O91": 2.097, "O210": 2.204}, "iao_charge": 1.64, "iao_charge_in_the_clean_stack": 1.6}], "new_bonds_angstrom": {"Hf3–O97": 2.18, "Hf10–O210": 2.2, "Hf12–O74": 2.56, "Hf14–O171": 2.2, "Hf20–N226": 2.37, "Hf22–O102": 2.19, "Hf24–O114": 2.25, "Hf36–O78": 2.07, "Hf40–O98": 2.14, "Hf40–O164": 2.7, "Hf40–O209": 2.08, "O44–Si136": 1.73, "O50–N226": 1.25, "O114–N226": 1.21}, "broken_bonds_angstrom": {"Hf3–O114": 4.44, "Hf6–O98": 3.16, "Hf9–O204": 3.12, "Hf10–O195": 3.06, "Hf10–O220": 3.11, "Hf11–O69": 3.41, "Hf12–O194": 3.19, "Hf17–O78": 4.71, "Hf20–O50": 3.13, "Hf21–O102": 2.96, "Hf25–O114": 5.23, "Hf29–O97": 3.25, "Hf31–O85": 2.87, "Hf36–O114": 3.58, "Hf40–O114": 3.33, "Si136–O207": 3.53}, "largest_move_of_a_host_atom_angstrom": {"within 5 Å": 3.33, "beyond": 1.04}, "localised_orbitals": [{"eV": 2.69, "spin": "both", "filling": 0.0, "share_on_the_near_atoms": 0.97, "largest_shares": {"N226": 0.43, "O114": 0.26, "O50": 0.17}}], "included_correction_for_periodic_images_eV": 0.88, "near_atoms_angstrom": {"O114": [0.26, 0.06, 0.89], "N226": [0.62, 0.7, -0.07], "O50": [0.37, 1.92, -0.04], "Hf24": [0.26, -2.16, 0.52], "O195": [1.7, -1.68, -0.83], "O207": [-2.17, 0.98, 0.98], "Hf20": [1.61, -0.13, -2.06], "O162": [-1.68, -1.93, 1.41], "O80": [-0.7, -2.57, -1.4], "O109": [-0.27, -0.15, -3.0], "O78": [-2.73, -0.32, -1.32], "Hf40": [-1.6, 2.81, 0.88], "O72": [1.42, -2.3, 2.04], "Hf3": [-1.86, -1.55, -2.66], "O91": [3.41, 0.42, -1.19], "O69": [1.81, 1.88, -2.58], "O46": [-0.48, 2.84, 2.47], "Hf34": [1.03, 3.48, -1.59], "O49": [0.86, 0.99, 3.83], "O98": [-0.87, 3.89, -0.82], "O191": [0.12, -4.17, 0.3], "O179": [3.81, -1.35, 1.46], "Hf10": [4.62, -1.0, -0.22], "Hf6": [0.26, -4.38, -1.94], "O107": [1.01, -3.3, -3.36], "O177": [-4.88, 0.41, -0.05], "O79": [-3.25, -2.97, -2.29], "Hf14": [-2.22, 3.79, -2.38], "O210": [-4.55, -2.18, 0.11], "O97": [-2.67, -0.43, -4.34], "O77": [2.32, -4.44, -1.41], "O120": [-1.32, -2.57, -4.4], "O215": [4.44, -2.67, -1.35], "O119": [1.03, 4.9, -2.94], "O171": [-1.32, -5.28, -2.97], "O163": [4.1, 2.82, -4.16], "Hf11": [2.73, 2.36, -5.84], "O160": [-3.5, 4.45, -3.9], "O56": [-4.83, 1.33, -5.25], "Hf9": [-4.99, 3.42, -4.77], "O113": [-4.07, 3.24, -6.62], "O204": [4.26, 2.6, -7.22], "O184": [5.31, 5.07, -5.68], "Hf12": [3.78, 0.97, -8.52], "Hf13": [5.34, 4.38, -7.68]}}, "higher_forms_without_the_electronic_search": {"HSE06": [{"eV_higher": 1.82, "net_spin_moment_mu_B": 0, "new_bonds_angstrom": {"Hf3–O97": 2.17, "Hf10–O210": 2.25, "Hf12–O74": 2.7, "Hf14–O171": 2.26, "Hf22–O102": 2.24, "Hf24–N226": 2.66, "Hf35–O120": 2.39, "Hf36–O78": 2.16, "Hf37–O186": 2.56, "Hf38–O73": 2.54, "Hf38–O103": 2.71, "Hf40–O48": 2.51, "Hf40–O164": 2.63, "Hf40–O209": 2.06, "O50–N226": 1.25, "O114–N226": 1.21}, "broken_bonds_angstrom": {"Hf3–O114": 4.15, "Hf9–O204": 3.04, "Hf10–O195": 2.9, "Hf10–O220": 3.05, "Hf11–O69": 3.08, "Hf12–O194": 3.35, "Hf17–O78": 4.71, "Hf25–O114": 3.68, "Hf28–O89": 2.89, "Hf29–O97": 3.24, "Hf36–O114": 3.15, "Hf38–O109": 3.13, "Hf40–O50": 3.82}}], "r²SCAN": [{"eV_higher": 1.77, "net_spin_moment_mu_B": 0, "new_bonds_angstrom": {"Hf3–O97": 2.17, "Hf10–O210": 2.27, "Hf12–O74": 2.76, "Hf14–O171": 2.26, "Hf24–O114": 2.46, "Hf35–O120": 2.38, "Hf36–O78": 2.17, "Hf37–O186": 2.57, "Hf38–O73": 2.58, "Hf38–O103": 2.71, "Hf40–O164": 2.6, "Hf40–O209": 2.03, "Hf40–N226": 2.39, "O50–N226": 1.27, "O114–N226": 1.21}, "broken_bonds_angstrom": {"Hf3–O114": 4.06, "Hf9–O204": 3.03, "Hf10–O195": 2.91, "Hf10–O220": 3.03, "Hf11–O69": 3.01, "Hf12–O194": 3.23, "Hf17–O78": 4.79, "Hf25–O114": 4.47, "Hf28–O89": 2.93, "Hf29–O97": 3.25, "Hf36–O114": 3.48, "Hf38–O109": 3.11, "Hf40–O50": 3.45, "Hf40–O114": 2.94}}, {"eV_higher": 1.82, "net_spin_moment_mu_B": 0, "new_bonds_angstrom": {"Hf3–O97": 2.17, "Hf10–O210": 2.25, "Hf12–O74": 2.7, "Hf14–O171": 2.27, "Hf24–N226": 2.64, "Hf35–O120": 2.36, "Hf36–O78": 2.16, "Hf37–O186": 2.55, "Hf38–O73": 2.5, "Hf38–O103": 2.68, "Hf40–O48": 2.61, "Hf40–O164": 2.6, "Hf40–O209": 2.05, "O50–N226": 1.27, "O114–N226": 1.22}, "broken_bonds_angstrom": {"Hf3–O114": 4.14, "Hf9–O204": 3.05, "Hf10–O195": 2.91, "Hf10–O220": 3.01, "Hf11–O69": 3.03, "Hf12–O194": 3.36, "Hf17–O78": 4.71, "Hf25–O114": 3.68, "Hf28–O89": 2.89, "Hf29–O97": 3.22, "Hf36–O114": 3.14, "Hf38–O109": 3.15, "Hf40–O50": 3.81}}]}}, {"charge": "+4", "formation_energy_eV": {"HSE06": -3.1, "HISS": -4.97, "r²SCAN": 0.31}, "in_HSE06": {"net_spin_moment_mu_B": 1, "atoms": [{"atom": "N226", "bonds_angstrom": {"O114": 1.274, "O50": 1.341, "Hf20": 2.19}, "bond_angles_degrees": [113.1, 117.7, 128.5], "iao_charge": 0.1}, {"atom": "O114", "bonds_angstrom": {"N226": 1.274, "Hf24": 2.113}, "bond_angles_degrees": [113.5], "iao_charge": -0.39, "iao_charge_in_the_clean_stack": -0.81}, {"atom": "Hf2", "bonds_angstrom": {"O103": 2.048, "O108": 2.069, "O105": 2.074, "O97": 2.088, "O120": 2.144, "O211": 2.17}, "iao_charge": 1.54, "iao_charge_in_the_clean_stack": 1.54}, {"atom": "O89", "bonds_angstrom": {"Hf26": 1.99, "Hf31": 2.145, "Hf28": 2.349}, "bond_angles_degrees": [99.5, 103.8, 147.1], "iao_charge": -0.78, "iao_charge_in_the_clean_stack": -0.8}, {"atom": "Hf3", "bonds_angstrom": {"O80": 1.985, "O78": 2.008, "O79": 2.017, "O120": 2.095, "O109": 2.14, "O97": 2.2}, "iao_charge": 1.48, "iao_charge_in_the_clean_stack": 1.56}, {"atom": "Hf6", "bonds_angstrom": {"O107": 1.954, "O171": 2.123, "O77": 2.126, "O119": 2.135, "O80": 2.138, "O191": 2.233}, "iao_charge": 1.61, "iao_charge_in_the_clean_stack": 1.6}, {"atom": "O98", "bonds_angstrom": {"Hf14": 2.056, "Hf34": 2.113, "Hf40": 2.265}, "bond_angles_degrees": [105.8, 107.2, 108.1], "iao_charge": -0.81, "iao_charge_in_the_clean_stack": -0.76}, {"atom": "Hf9", "bonds_angstrom": {"O160": 2.005, "O184": 2.015, "O113": 2.083, "O163": 2.09, "O56": 2.152}, "iao_charge": 1.63, "iao_charge_in_the_clean_stack": 1.58}], "new_bonds_angstrom": {"Hf3–O97": 2.2, "Hf10–O210": 2.2, "Hf12–O74": 2.62, "Hf14–O171": 2.2, "Hf20–N226": 2.19, "Hf22–O102": 2.2, "Hf24–O114": 2.11, "Hf35–O120": 2.74, "Hf36–O78": 2.06, "Hf40–O98": 2.26, "Hf40–O164": 2.77, "Hf40–O209": 2.13, "O44–Si136": 1.72, "O50–N226": 1.34, "O114–N226": 1.27}, "broken_bonds_angstrom": {"Hf2–O89": 2.84, "Hf3–O114": 4.12, "Hf6–O98": 2.88, "Hf9–O204": 3.13, "Hf10–O195": 3.01, "Hf10–O220": 3.15, "Hf11–O69": 3.34, "Hf12–O194": 3.13, "Hf17–O78": 4.76, "Hf20–O50": 3.05, "Hf21–O102": 2.93, "Hf25–O114": 4.94, "Hf29–O97": 3.26, "Hf31–O85": 2.9, "Hf36–O114": 3.32, "Hf40–O114": 3.22, "Si136–O207": 3.33}, "largest_move_of_a_host_atom_angstrom": {"within 5 Å": 3.04, "beyond": 1.03}, "hirshfeld_spins": {"N226": 0.49, "O114": 0.26, "O50": 0.12}, "hyperfine_couplings_MHz": [{"atom": "O114", "isotope": "O-17", "isotropic": -27.5, "principal_values": [-123.3, 19.3, 21.4]}, {"atom": "N226", "isotope": "N-14", "isotropic": 34.4, "principal_values": [-0.4, 0.9, 102.7]}, {"atom": "O50", "isotope": "O-17", "isotropic": -10.6, "principal_values": [-50.6, 8.4, 10.5]}, {"atom": "Hf20", "isotope": "Hf-177", "isotropic": -18.7, "principal_values": [-21.2, -19.1, -15.9]}], "localised_orbitals": [{"eV": 0.91, "spin": "up", "filling": 1.0, "share_on_the_near_atoms": 0.96, "largest_shares": {"N226": 0.42, "O114": 0.27, "O50": 0.16}}, {"eV": 3.95, "spin": "down", "filling": 0.0, "share_on_the_near_atoms": 0.93, "largest_shares": {"N226": 0.4, "O114": 0.2, "O50": 0.09, "Hf20": 0.09}}], "included_correction_for_periodic_images_eV": 0.58, "near_atoms_angstrom": {"O114": [0.06, -0.01, 0.67], "N226": [0.48, 0.64, -0.34], "O50": [-0.02, 1.88, -0.41], "Hf24": [0.31, -2.1, 0.49], "Hf20": [1.63, -0.09, -2.05], "O195": [1.79, -1.71, -0.89], "O207": [-2.35, 1.05, 1.11], "O162": [-1.67, -1.96, 1.42], "O78": [-2.66, -0.29, -1.31], "O80": [-0.69, -2.58, -1.39], "O109": [-0.24, -0.21, -3.11], "Hf40": [-1.56, 2.78, 0.82], "O72": [1.45, -2.27, 2.03], "Hf3": [-1.84, -1.55, -2.64], "O91": [3.46, 0.41, -1.21], "O46": [-0.4, 2.81, 2.39], "O69": [1.86, 1.89, -2.61], "Hf34": [1.02, 3.45, -1.53], "O49": [0.88, 0.97, 3.81], "O191": [0.15, -4.16, 0.31], "O98": [-0.87, 4.13, -0.86], "O107": [0.97, -3.31, -3.33], "Hf6": [0.25, -4.43, -1.9], "O79": [-3.24, -2.96, -2.3], "Hf14": [-2.2, 3.83, -2.4], "O97": [-2.68, -0.42, -4.33], "O77": [2.31, -4.46, -1.4], "O120": [-1.36, -2.59, -4.39], "O119": [1.04, 4.86, -2.91], "O171": [-1.3, -5.29, -3.08], "O163": [4.11, 2.83, -4.14], "Hf2": [-2.81, -1.89, -5.81], "O160": [-3.49, 4.48, -3.91], "O56": [-4.84, 1.33, -5.27], "O108": [-3.69, -3.69, -5.28], "Hf9": [-4.97, 3.42, -4.75], "O105": [-2.6, -0.51, -7.34], "O103": [-1.58, -2.94, -7.06], "O211": [-4.94, -1.51, -5.94], "O113": [-4.06, 3.25, -6.61], "O184": [5.3, 5.06, -5.66], "Hf31": [-1.95, -1.86, -8.86], "O89": [-3.92, -2.52, -8.34], "Hf26": [5.18, -2.01, -7.99], "Hf28": [-4.27, -4.39, -9.72]}}, "higher_forms_without_the_electronic_search": {"HSE06": [{"eV_higher": 1.27, "net_spin_moment_mu_B": 1, "new_bonds_angstrom": {"Hf3–O97": 2.17, "Hf10–O210": 2.26, "Hf14–O171": 2.31, "Hf22–O102": 2.19, "Hf24–N226": 2.56, "Hf35–O120": 2.65, "Hf36–O78": 2.18, "Hf40–O164": 2.73, "Hf40–O209": 2.07, "O50–N226": 1.36, "O114–N226": 1.28}, "broken_bonds_angstrom": {"Hf3–O114": 4.0, "Hf10–O195": 2.84, "Hf10–O220": 3.04, "Hf17–O78": 4.66, "Hf21–O102": 2.85, "Hf25–O114": 3.55, "Hf29–O97": 3.29, "Hf36–O114": 3.01, "Hf40–O50": 3.66}}], "r²SCAN": [{"eV_higher": 0.93, "net_spin_moment_mu_B": 1, "new_bonds_angstrom": {"Hf3–O97": 2.13, "Hf14–O171": 2.43, "Hf20–O114": 2.29, "Hf22–O216": 2.29, "Hf24–O114": 2.15, "Hf35–O120": 2.77, "Hf36–O78": 2.19, "Hf40–O209": 2.05, "Hf40–N226": 2.34, "O50–N226": 1.33, "O114–N226": 1.33}, "broken_bonds_angstrom": {"Hf2–O89": 2.92, "Hf3–O114": 3.7, "Hf10–O220": 3.11, "Hf17–O78": 4.85, "Hf22–O82": 3.1, "Hf25–O114": 4.74, "Hf29–O97": 3.46, "Hf36–O114": 4.11, "Hf40–O50": 3.21, "Hf40–O114": 3.43}}, {"eV_higher": 1.3, "net_spin_moment_mu_B": 1, "new_bonds_angstrom": {"Hf3–O97": 2.17, "Hf10–O210": 2.27, "Hf14–O171": 2.31, "Hf24–N226": 2.54, "Hf35–O120": 2.54, "Hf36–O78": 2.18, "Hf40–O164": 2.71, "Hf40–O209": 2.07, "O50–N226": 1.38, "O114–N226": 1.29}, "broken_bonds_angstrom": {"Hf3–O114": 4.0, "Hf10–O195": 2.84, "Hf10–O220": 3.01, "Hf17–O78": 4.66, "Hf25–O114": 3.56, "Hf29–O97": 3.27, "Hf36–O114": 3.01, "Hf40–O50": 3.67}}, {"eV_higher": 1.49, "net_spin_moment_mu_B": 1, "new_bonds_angstrom": {"Hf3–O97": 2.15, "Hf14–O171": 2.36, "Hf20–O114": 2.01, "Hf22–O216": 2.3, "Hf24–N226": 2.63, "Hf34–O114": 1.99, "Hf35–O120": 2.65, "Hf36–O78": 2.17, "Hf40–O164": 2.83, "Hf40–O209": 2.0, "O50–N226": 1.14}, "broken_bonds_angstrom": {"Hf2–O89": 2.92, "Hf3–O114": 4.21, "Hf10–O220": 3.17, "Hf17–O78": 4.85, "Hf20–O50": 3.54, "Hf22–O82": 3.11, "Hf25–O114": 4.51, "Hf29–O97": 3.47, "Hf34–O50": 4.12, "Hf36–O114": 5.2, "Hf40–O50": 3.72, "Hf40–O114": 3.55}}, {"eV_higher": 1.57, "net_spin_moment_mu_B": 1, "new_bonds_angstrom": {"Hf3–O97": 2.16, "Hf10–O210": 2.34, "Hf14–O171": 2.29, "Hf22–O216": 2.32, "Hf24–N226": 2.58, "Hf35–O120": 2.57, "Hf36–O78": 2.14, "Hf40–O164": 2.56, "Hf40–O209": 2.0, "O114–N226": 1.14}, "broken_bonds_angstrom": {"Hf2–O89": 2.87, "Hf3–O114": 5.68, "Hf10–O195": 2.85, "Hf10–O220": 3.04, "Hf17–O78": 4.82, "Hf22–O82": 3.09, "Hf25–O114": 6.26, "Hf29–O97": 3.42, "Hf36–O114": 5.28, "Hf40–O50": 3.68, "Hf40–O114": 3.96}}, {"eV_higher": 1.67, "net_spin_moment_mu_B": 1, "new_bonds_angstrom": {"Hf6–O79": 2.14, "Hf14–O171": 2.49, "Hf16–O60": 2.76, "Hf20–O80": 2.26, "Hf20–N226": 2.57, "Hf35–O120": 2.33, "Hf37–O186": 2.59, "Hf38–O73": 2.71, "Hf38–O103": 2.73, "Hf39–O105": 2.5, "Hf40–O209": 2.04, "O50–N226": 1.16}, "broken_bonds_angstrom": {"Hf1–O79": 3.09, "Hf3–O114": 3.15, "Hf6–O80": 3.52, "Hf9–O204": 2.98, "Hf11–O69": 3.21, "Hf17–O78": 3.46, "Hf20–O50": 3.12, "Hf24–O195": 3.04, "Hf28–O89": 3.1, "Hf35–O43": 3.16}}]}}, {"charge": "+3", "formation_energy_eV": {"HSE06": -0.49, "HISS": -1.77, "r²SCAN": 1.93}, "in_HSE06": {"net_spin_moment_mu_B": 2, "atoms": [{"atom": "N226", "bonds_angstrom": {"O50": 1.212, "Hf24": 2.293, "Hf20": 2.296}, "bond_angles_degrees": [99.2, 112.2, 145.9], "iao_charge": -0.17}, {"atom": "O50", "bonds_angstrom": {"N226": 1.212, "Hf40": 2.284}, "bond_angles_degrees": [132.5], "iao_charge": -0.18, "iao_charge_in_the_clean_stack": -0.78}, {"atom": "Hf2", "bonds_angstrom": {"O97": 2.034, "O103": 2.04, "O108": 2.07, "O89": 2.106, "O211": 2.137, "O120": 2.138}, "iao_charge": 1.53, "iao_charge_in_the_clean_stack": 1.54}, {"atom": "O105", "bonds_angstrom": {"Hf31": 2.064, "Hf39": 2.126, "Hf29": 2.234}, "bond_angles_degrees": [107.7, 111.2, 140.6], "iao_charge": -0.79, "iao_charge_in_the_clean_stack": -0.77}, {"atom": "Hf6", "bonds_angstrom": {"O107": 1.942, "O171": 2.049, "O77": 2.084, "O80": 2.156, "O119": 2.165, "O191": 2.279}, "iao_charge": 1.57, "iao_charge_in_the_clean_stack": 1.6}, {"atom": "O98", "bonds_angstrom": {"Hf34": 2.066, "Hf14": 2.12, "Hf40": 2.17}, "bond_angles_degrees": [100.4, 108.5, 150.8], "iao_charge": -0.8, "iao_charge_in_the_clean_stack": -0.76}, {"atom": "Hf9", "bonds_angstrom": {"O160": 2.019, "O184": 2.047, "O56": 2.063, "O113": 2.119, "O163": 2.133, "O100": 2.643}, "iao_charge": 1.62, "iao_charge_in_the_clean_stack": 1.58}, {"atom": "O204", "bonds_angstrom": {"Hf13": 2.085, "Hf12": 2.092, "Hf11": 2.125}, "bond_angles_degrees": [90.3, 129.3, 136.2], "iao_charge": -0.77, "iao_charge_in_the_clean_stack": -0.78}], "new_bonds_angstrom": {"Hf9–O100": 2.64, "Hf14–O171": 2.38, "Hf20–N226": 2.3, "Hf24–N226": 2.29, "Hf37–O186": 2.62, "Hf39–O105": 2.13, "Hf40–O98": 2.17, "Hf40–O209": 2.06, "O44–Si136": 1.92, "O50–N226": 1.21}, "broken_bonds_angstrom": {"Hf2–O105": 2.99, "Hf6–O98": 4.0, "Hf9–O204": 2.9, "Hf11–O69": 3.23, "Hf18–O171": 3.0, "Hf20–O50": 3.37, "Hf28–O89": 3.32, "Hf34–O50": 3.75, "Hf40–O114": 3.33}, "largest_move_of_a_host_atom_angstrom": {"within 5 Å": 2.1, "beyond": 0.99}, "hirshfeld_spins": {"N226": 0.97, "O50": 0.69}, "hyperfine_couplings_MHz": [{"atom": "O50", "isotope": "O-17", "isotropic": -36.9, "principal_values": [-85.2, -53.8, 28.2]}, {"atom": "Hf24", "isotope": "Hf-177", "isotropic": 37.6, "principal_values": [32.6, 33.4, 46.8]}, {"atom": "N226", "isotope": "N-14", "isotropic": 17.2, "principal_values": [-13.6, 26.0, 39.2]}, {"atom": "Hf40", "isotope": "Hf-177", "isotropic": 13.6, "principal_values": [12.0, 12.2, 16.6]}], "localised_orbitals": [{"eV": -0.44, "spin": "up", "filling": 1.0, "share_on_the_near_atoms": 0.77, "largest_shares": {"N226": 0.4, "O50": 0.24}}, {"eV": 2.64, "spin": "down", "filling": 0.0, "share_on_the_near_atoms": 0.94, "largest_shares": {"N226": 0.4, "O50": 0.34, "Hf24": 0.07}}, {"eV": 3.41, "spin": "down", "filling": 0.0, "share_on_the_near_atoms": 0.95, "largest_shares": {"N226": 0.49, "O50": 0.24}}], "included_correction_for_periodic_images_eV": 0.29, "near_atoms_angstrom": {"N226": [0.14, 0.15, -0.13], "O50": [-0.19, 0.89, 0.77], "Hf24": [0.1, -2.06, 0.51], "Hf20": [1.32, -0.06, -2.09], "O80": [-0.49, -2.32, -1.44], "O114": [-2.63, -0.33, -0.87], "O162": [-1.64, -1.82, 1.47], "O195": [2.11, -1.65, -1.07], "O109": [-0.52, -0.06, -3.06], "O91": [2.95, 0.73, -0.94], "Hf40": [-1.95, 2.32, 1.02], "O72": [1.44, -2.17, 1.88], "O98": [-0.89, 3.09, -0.71], "Hf3": [-2.11, -1.51, -2.49], "O69": [1.66, 1.89, -2.68], "O207": [-3.04, 0.81, 1.92], "O46": [-0.74, 2.68, 2.52], "Hf34": [0.86, 3.5, -1.72], "O49": [0.87, 0.98, 3.8], "O191": [-0.1, -4.04, 0.28], "Hf6": [0.24, -4.28, -1.96], "Hf14": [-2.32, 3.53, -2.22], "O107": [0.95, -3.23, -3.42], "O120": [-1.46, -2.3, -4.3], "O77": [2.25, -4.34, -1.43], "O119": [1.01, 4.98, -2.99], "O97": [-2.6, -0.03, -5.36], "O171": [-1.36, -5.35, -2.69], "O163": [3.94, 2.82, -4.09], "O100": [-5.29, 2.87, -2.06], "O160": [-3.46, 4.29, -3.83], "Hf11": [2.65, 2.39, -5.72], "Hf2": [-2.87, -1.97, -5.88], "O56": [-4.78, 1.41, -5.01], "O108": [-3.61, -3.74, -5.1], "O103": [-1.3, -2.72, -6.95], "Hf39": [-0.12, 1.04, -7.53], "Hf9": [-5.08, 3.41, -4.64], "Hf29": [-3.55, 1.19, -6.75], "O211": [-4.97, -1.61, -5.8], "O105": [-1.97, 0.07, -7.88], "O113": [-4.04, 3.26, -6.48], "O204": [4.32, 2.76, -6.97], "O89": [-3.58, -2.03, -7.87], "Hf12": [3.91, 1.02, -8.05], "Hf31": [-1.71, -1.68, -8.93], "O184": [5.34, 5.15, -5.57], "Hf13": [5.44, 4.43, -7.53]}}, "higher_forms_without_the_electronic_search": {"r²SCAN": [{"eV_higher": 0.04, "net_spin_moment_mu_B": 2, "new_bonds_angstrom": {"Hf9–O100": 2.57, "Hf14–O171": 2.37, "Hf20–N226": 2.28, "Hf24–N226": 2.3, "Hf37–O186": 2.59, "Hf38–O103": 2.81, "Hf39–O105": 2.13, "Hf40–O98": 2.16, "Hf40–O209": 2.07, "O44–Si136": 1.92, "O50–N226": 1.23}, "broken_bonds_angstrom": {"Hf2–O105": 3.0, "Hf6–O98": 4.01, "Hf9–O204": 2.95, "Hf11–O69": 3.2, "Hf18–O171": 3.01, "Hf20–O50": 3.4, "Hf28–O89": 3.32, "Hf34–O50": 3.81, "Hf40–O114": 3.3}}, {"eV_higher": 0.08, "net_spin_moment_mu_B": 0, "new_bonds_angstrom": {"Hf6–O180": 2.6, "Hf9–O100": 2.48, "Hf14–O171": 2.35, "Hf24–O50": 2.22, "Hf24–N226": 2.25, "Hf37–O186": 2.54, "Hf39–O105": 2.17, "Hf40–O98": 2.13, "Hf40–O209": 2.11, "Hf40–N226": 2.26, "O44–Si136": 1.97, "O50–N226": 1.38, "O114–N226": 1.57}, "broken_bonds_angstrom": {"Hf6–O98": 4.05, "Hf9–O204": 3.07, "Hf11–O69": 3.25, "Hf17–O78": 2.98, "Hf18–O171": 2.98, "Hf24–O195": 2.93, "Hf28–O89": 3.29, "Hf34–O50": 3.65, "Hf40–O50": 3.15, "Hf40–O114": 2.97}}, {"eV_higher": 0.17, "net_spin_moment_mu_B": 2, "new_bonds_angstrom": {"Hf6–O180": 2.74, "Hf9–O100": 2.57, "Hf14–O171": 2.4, "Hf24–N226": 2.39, "Hf37–O186": 2.53, "Hf38–O73": 2.78, "Hf38–O103": 2.69, "Hf39–O105": 2.13, "Hf40–O98": 2.15, "Hf40–O209": 2.07, "Hf40–N226": 2.5, "O44–Si136": 1.89, "O50–N226": 1.25}, "broken_bonds_angstrom": {"Hf2–O105": 3.01, "Hf6–O98": 3.96, "Hf9–O204": 2.94, "Hf10–O220": 3.01, "Hf11–O69": 3.16, "Hf18–O171": 3.06, "Hf28–O89": 3.34, "Hf34–O50": 2.88, "Hf38–O109": 2.97, "Hf40–O50": 3.02, "Hf40–O114": 3.15}}, {"eV_higher": 0.32, "net_spin_moment_mu_B": 0, "new_bonds_angstrom": {"Hf6–O180": 2.63, "Hf9–O100": 2.57, "Hf14–O171": 2.37, "Hf20–N226": 2.2, "Hf24–O50": 2.33, "Hf24–N226": 2.33, "Hf37–O186": 2.52, "Hf38–O73": 2.74, "Hf38–O103": 2.67, "Hf39–O105": 2.15, "Hf40–O98": 2.14, "Hf40–O209": 2.06, "O44–Si136": 1.89, "O50–N226": 1.23}, "broken_bonds_angstrom": {"Hf2–O105": 2.95, "Hf6–O98": 4.04, "Hf9–O204": 2.96, "Hf11–O69": 3.07, "Hf18–O171": 3.05, "Hf20–O50": 3.42, "Hf24–O195": 2.84, "Hf28–O89": 3.32, "Hf34–O50": 4.09, "Hf38–O109": 2.97, "Hf40–O114": 3.24}}, {"eV_higher": 0.41, "net_spin_moment_mu_B": 0, "new_bonds_angstrom": {"Hf3–O97": 2.26, "Hf9–O64": 2.81, "Hf9–O100": 2.65, "Hf10–O210": 2.19, "Hf14–O171": 2.22, "Hf20–N226": 2.07, "Hf24–O114": 2.06, "Hf35–O120": 2.7, "Hf36–O78": 2.06, "Hf37–O186": 2.57, "Hf40–O98": 2.28, "Hf40–O164": 2.74, "Hf40–O209": 2.16, "O44–Si136": 1.71, "O50–N226": 1.41, "O114–N226": 1.39}, "broken_bonds_angstrom": {"Hf3–O114": 3.45, "Hf9–O204": 3.06, "Hf10–O195": 3.27, "Hf10–O220": 3.06, "Hf11–O69": 3.26, "Hf17–O78": 4.71, "Hf20–O50": 3.01, "Hf21–O102": 2.88, "Hf25–O114": 4.35, "Hf29–O97": 3.1, "Hf31–O85": 2.86, "Hf40–O114": 3.31, "Si136–O207": 3.21}}, {"eV_higher": 0.72, "net_spin_moment_mu_B": 0, "new_bonds_angstrom": {"Hf6–O79": 2.26, "Hf9–O100": 2.68, "Hf14–O171": 2.39, "Hf20–O80": 2.33, "Hf24–O161": 2.32, "Hf24–N226": 2.22, "Hf35–O120": 2.26, "Hf36–O88": 2.45, "Hf36–O179": 2.1, "Hf39–O105": 2.45, "Hf40–N226": 2.44, "O80–N226": 1.48, "O162–N226": 1.48}, "broken_bonds_angstrom": {"Hf1–O79": 3.03, "Hf6–O80": 3.65, "Hf9–O204": 3.02, "Hf11–O69": 2.96, "Hf17–O78": 2.97, "Hf28–O89": 3.04, "Hf35–O43": 3.07, "Hf36–O114": 3.08, "Hf36–O162": 3.53}}, {"eV_higher": 1.18, "net_spin_moment_mu_B": 0, "new_bonds_angstrom": {"Hf14–O171": 2.6, "Hf40–O209": 2.13, "Hf40–N226": 2.33, "O50–N226": 1.27}, "broken_bonds_angstrom": {"Hf3–O114": 3.08, "Hf17–O78": 3.01, "Hf28–O89": 2.93, "Hf40–O50": 3.0}}, {"eV_higher": 1.22, "net_spin_moment_mu_B": 0, "new_bonds_angstrom": {"Hf3–O97": 2.19, "Hf10–O210": 2.35, "Hf14–O171": 2.33, "Hf24–N226": 2.35, "Hf35–O120": 2.61, "Hf36–O78": 2.18, "Hf40–O209": 2.11, "O50–N226": 1.44, "O114–N226": 1.4}, "broken_bonds_angstrom": {"Hf3–O114": 3.72, "Hf10–O220": 3.05, "Hf17–O78": 4.57, "Hf25–O114": 3.38, "Hf29–O97": 3.28, "Hf31–O85": 2.84, "Hf36–O114": 3.05, "Hf40–O50": 3.51}}]}}, {"charge": "+2", "formation_energy_eV": {"HSE06": 0.78, "HISS": -0.01, "r²SCAN": 2.47}, "in_HSE06": {"net_spin_moment_mu_B": 1, "atoms": [{"atom": "N226", "bonds_angstrom": {"O50": 1.303, "Hf20": 2.078, "Hf24": 2.249}, "bond_angles_degrees": [71.8, 101.5, 168.4], "iao_charge": -0.33}, {"atom": "O50", "bonds_angstrom": {"N226": 1.303, "Hf24": 2.22, "Hf40": 2.227}, "bond_angles_degrees": [74.3, 119.1, 157.6], "iao_charge": -0.35, "iao_charge_in_the_clean_stack": -0.78}, {"atom": "Hf2", "bonds_angstrom": {"O97": 2.033, "O103": 2.034, "O108": 2.067, "O89": 2.125, "O211": 2.127, "O120": 2.132}, "iao_charge": 1.53, "iao_charge_in_the_clean_stack": 1.54}, {"atom": "O105", "bonds_angstrom": {"Hf31": 2.06, "Hf39": 2.132, "Hf29": 2.236}, "bond_angles_degrees": [107.2, 111.3, 140.8], "iao_charge": -0.79, "iao_charge_in_the_clean_stack": -0.77}, {"atom": "Hf6", "bonds_angstrom": {"O107": 1.968, "O171": 2.071, "O77": 2.079, "O80": 2.182, "O119": 2.227, "O191": 2.234, "O180": 2.661}, "iao_charge": 1.59, "iao_charge_in_the_clean_stack": 1.6}, {"atom": "O98", "bonds_angstrom": {"Hf34": 2.064, "Hf14": 2.124, "Hf40": 2.136}, "bond_angles_degrees": [99.8, 109.1, 150.1], "iao_charge": -0.8, "iao_charge_in_the_clean_stack": -0.76}, {"atom": "Hf9", "bonds_angstrom": {"O160": 2.028, "O184": 2.052, "O56": 2.063, "O163": 2.119, "O113": 2.134, "O100": 2.608}, "iao_charge": 1.62, "iao_charge_in_the_clean_stack": 1.58}, {"atom": "O204", "bonds_angstrom": {"Hf13": 2.077, "Hf12": 2.085, "Hf11": 2.138}, "bond_angles_degrees": [90.1, 129.8, 136.4], "iao_charge": -0.77, "iao_charge_in_the_clean_stack": -0.78}], "new_bonds_angstrom": {"Hf6–O180": 2.66, "Hf9–O100": 2.61, "Hf14–O171": 2.4, "Hf20–N226": 2.08, "Hf24–O50": 2.22, "Hf24–N226": 2.25, "Hf39–O105": 2.13, "Hf40–O98": 2.14, "Hf40–O209": 2.12, "O44–Si136": 1.89, "O50–N226": 1.3}, "broken_bonds_angstrom": {"Hf2–O105": 2.99, "Hf6–O98": 4.04, "Hf9–O204": 2.92, "Hf11–O69": 3.14, "Hf18–O171": 3.01, "Hf20–O50": 3.36, "Hf28–O89": 3.31, "Hf34–O50": 4.2, "Hf40–O114": 3.19}, "largest_move_of_a_host_atom_angstrom": {"within 5 Å": 2.41, "beyond": 1.04}, "hirshfeld_spins": {"N226": 0.57, "O50": 0.28}, "hyperfine_couplings_MHz": [{"atom": "O50", "isotope": "O-17", "isotropic": -34.9, "principal_values": [-135.1, 12.9, 17.5]}, {"atom": "N226", "isotope": "N-14", "isotropic": 28.1, "principal_values": [-7.1, -3.4, 94.8]}, {"atom": "O91", "isotope": "O-17", "isotropic": -10.7, "principal_values": [-19.6, -6.4, -6.1]}, {"atom": "Hf20", "isotope": "Hf-177", "isotropic": -7.7, "principal_values": [-10.8, -8.9, -3.5]}], "localised_orbitals": [{"eV": -0.1, "spin": "up", "filling": 1.0, "share_on_the_near_atoms": 0.93, "largest_shares": {"N226": 0.47, "O50": 0.2}}, {"eV": 0.13, "spin": "up", "filling": 1.0, "share_on_the_near_atoms": 0.95, "largest_shares": {"N226": 0.48, "O50": 0.29}}, {"eV": 0.22, "spin": "down", "filling": 1.0, "share_on_the_near_atoms": 0.94, "largest_shares": {"N226": 0.48, "O50": 0.2, "Hf24": 0.07}}, {"eV": 3.48, "spin": "down", "filling": 0.0, "share_on_the_near_atoms": 0.95, "largest_shares": {"N226": 0.48, "O50": 0.22, "Hf20": 0.09}}], "included_correction_for_periodic_images_eV": 0.1, "near_atoms_angstrom": {"N226": [0.29, 0.33, -0.25], "O50": [-0.55, 0.38, 0.75], "Hf24": [0.01, -1.76, 0.54], "Hf20": [1.34, -0.03, -2.0], "O80": [-0.48, -2.25, -1.42], "O114": [-2.64, -0.36, -0.87], "O195": [2.23, -1.65, -1.14], "Hf40": [-1.88, 2.15, 0.96], "O162": [-1.78, -1.95, 1.48], "O72": [1.42, -2.03, 1.85], "O109": [-0.48, -0.09, -3.13], "O91": [3.02, 0.73, -0.92], "O98": [-0.88, 3.05, -0.69], "Hf3": [-2.08, -1.51, -2.5], "O46": [-0.69, 2.66, 2.42], "O207": [-3.08, 0.74, 1.94], "O69": [1.73, 1.92, -2.7], "O191": [-0.04, -3.86, 0.33], "Hf34": [0.87, 3.48, -1.71], "O49": [0.87, 0.97, 3.76], "Hf6": [0.27, -4.25, -1.85], "Hf14": [-2.29, 3.53, -2.2], "O107": [0.95, -3.22, -3.38], "O180": [0.83, 4.92, 0.0], "O120": [-1.46, -2.31, -4.31], "O77": [2.32, -4.33, -1.47], "O119": [1.04, 4.98, -2.97], "O97": [-2.58, -0.02, -5.36], "O171": [-1.32, -5.32, -2.63], "O100": [-5.25, 2.9, -2.06], "O163": [3.98, 2.84, -4.07], "O160": [-3.4, 4.31, -3.82], "Hf11": [2.66, 2.4, -5.67], "Hf2": [-2.86, -1.97, -5.88], "O56": [-4.76, 1.42, -5.01], "O108": [-3.59, -3.74, -5.1], "Hf39": [-0.11, 1.05, -7.53], "O103": [-1.33, -2.74, -6.99], "Hf9": [-5.05, 3.42, -4.61], "Hf29": [-3.53, 1.2, -6.74], "O211": [-4.95, -1.6, -5.8], "O105": [-1.97, 0.07, -7.89], "O113": [-4.01, 3.27, -6.46], "O204": [4.33, 2.78, -6.95], "O89": [-3.58, -2.03, -7.88], "Hf12": [3.91, 1.03, -8.01], "Hf31": [-1.71, -1.69, -8.93], "O184": [5.37, 5.15, -5.56], "Hf13": [5.45, 4.43, -7.51]}}, "higher_forms_without_the_electronic_search": {"r²SCAN": [{"eV_higher": 0.23, "net_spin_moment_mu_B": 1, "new_bonds_angstrom": {"Hf9–O100": 2.54, "Hf14–O171": 2.53, "Hf20–N226": 2.22, "Hf24–N226": 2.09, "Hf39–O105": 2.13, "Hf40–O98": 2.18, "Hf40–O209": 2.11, "O44–Si136": 1.87, "O50–N226": 1.32}, "broken_bonds_angstrom": {"Hf2–O105": 2.95, "Hf6–O98": 3.63, "Hf9–O204": 2.89, "Hf11–O69": 3.12, "Hf28–O89": 3.31, "Hf40–O114": 3.19}}, {"eV_higher": 0.38, "net_spin_moment_mu_B": 1, "new_bonds_angstrom": {"Hf6–O180": 2.83, "Hf9–O100": 2.58, "Hf14–O171": 2.51, "Hf24–N226": 2.45, "Hf39–O105": 2.13, "Hf40–O98": 2.14, "Hf40–O209": 2.17, "Hf40–N226": 2.36, "O44–Si136": 1.9, "O50–N226": 1.37}, "broken_bonds_angstrom": {"Hf2–O105": 2.99, "Hf6–O98": 3.78, "Hf9–O204": 2.86, "Hf10–O220": 2.99, "Hf11–O69": 3.02, "Hf28–O89": 3.32, "Hf40–O50": 2.85, "Hf40–O114": 3.14}}, {"eV_higher": 0.73, "net_spin_moment_mu_B": 1, "new_bonds_angstrom": {"Hf14–O171": 2.59, "Hf24–N226": 2.69, "Hf40–O209": 2.24, "Hf40–N226": 2.35, "O50–N226": 1.38}, "broken_bonds_angstrom": {"Hf28–O89": 2.87}}, {"eV_higher": 1.08, "net_spin_moment_mu_B": 1, "new_bonds_angstrom": {"Hf14–O171": 2.63, "Hf24–O77": 2.77, "Hf24–N226": 2.16, "Hf36–O88": 2.38, "Hf36–O179": 2.11, "Hf40–N226": 2.24, "O162–N226": 1.38}, "broken_bonds_angstrom": {"Hf36–O114": 3.38, "Hf36–O162": 3.5}}, {"eV_higher": 1.53, "net_spin_moment_mu_B": 1, "new_bonds_angstrom": {"Hf24–N226": 2.45, "Hf40–O209": 2.16, "Hf40–N226": 2.25, "O114–N226": 1.43}, "broken_bonds_angstrom": {"Hf33–O195": 2.85, "Hf40–O50": 3.05, "Hf40–O114": 2.88}}]}}, {"charge": "+1", "formation_energy_eV": {"HSE06": 3.29, "HISS": 3.08, "r²SCAN": 4.19}, "in_HSE06": {"net_spin_moment_mu_B": 0, "atoms": [{"atom": "N226", "bonds_angstrom": {"O50": 1.393, "Hf20": 1.928, "Hf24": 2.172}, "bond_angles_degrees": [71.3, 102.1, 169.9], "iao_charge": -0.51}, {"atom": "Hf2", "bonds_angstrom": {"O97": 2.032, "O103": 2.034, "O108": 2.066, "O120": 2.115, "O211": 2.124, "O89": 2.142}, "iao_charge": 1.53, "iao_charge_in_the_clean_stack": 1.54}, {"atom": "O105", "bonds_angstrom": {"Hf31": 2.052, "Hf39": 2.129, "Hf29": 2.241}, "bond_angles_degrees": [107.0, 111.4, 140.4], "iao_charge": -0.79, "iao_charge_in_the_clean_stack": -0.77}, {"atom": "Hf6", "bonds_angstrom": {"O107": 1.973, "O171": 2.077, "O77": 2.085, "O80": 2.138, "O191": 2.216, "O119": 2.25, "O180": 2.672}, "iao_charge": 1.58, "iao_charge_in_the_clean_stack": 1.6}, {"atom": "O98", "bonds_angstrom": {"Hf34": 2.059, "Hf14": 2.109, "Hf40": 2.131}, "bond_angles_degrees": [101.0, 110.0, 146.6], "iao_charge": -0.79, "iao_charge_in_the_clean_stack": -0.76}, {"atom": "Hf9", "bonds_angstrom": {"O160": 2.026, "O184": 2.057, "O56": 2.061, "O163": 2.114, "O113": 2.153, "O100": 2.565}, "iao_charge": 1.62, "iao_charge_in_the_clean_stack": 1.58}, {"atom": "O204", "bonds_angstrom": {"Hf13": 2.07, "Hf12": 2.082, "Hf11": 2.143}, "bond_angles_degrees": [89.9, 130.9, 136.0], "iao_charge": -0.77, "iao_charge_in_the_clean_stack": -0.78}, {"atom": "Hf11", "bonds_angstrom": {"O181": 2.045, "O84": 2.054, "O163": 2.105, "O194": 2.108, "O204": 2.143, "O65": 2.186}, "iao_charge": 1.61, "iao_charge_in_the_clean_stack": 1.6}], "new_bonds_angstrom": {"Hf6–O180": 2.67, "Hf9–O100": 2.56, "Hf14–O171": 2.43, "Hf20–N226": 1.93, "Hf24–O50": 2.17, "Hf24–N226": 2.17, "Hf39–O105": 2.13, "Hf40–O98": 2.13, "Hf40–O209": 2.18, "O44–Si136": 1.89, "O50–N226": 1.39}, "broken_bonds_angstrom": {"Hf2–O105": 3.04, "Hf6–O98": 4.01, "Hf9–O204": 2.94, "Hf11–O69": 3.17, "Hf18–O171": 2.98, "Hf20–O50": 3.31, "Hf28–O89": 3.31, "Hf34–O50": 4.24, "Hf40–O114": 3.19}, "largest_move_of_a_host_atom_angstrom": {"within 5 Å": 2.44, "beyond": 1.01}, "localised_orbitals": [{"eV": 0.39, "spin": "both", "filling": 1.0, "share_on_the_near_atoms": 0.93, "largest_shares": {"N226": 0.48, "O50": 0.16, "Hf24": 0.08}}, {"eV": 1.58, "spin": "both", "filling": 1.0, "share_on_the_near_atoms": 0.96, "largest_shares": {"N226": 0.51, "O50": 0.24}}], "included_correction_for_periodic_images_eV": 0.01, "near_atoms_angstrom": {"N226": [0.25, 0.33, -0.29], "O50": [-0.65, 0.37, 0.77], "Hf24": [0.02, -1.68, 0.51], "Hf20": [1.3, 0.01, -1.88], "O80": [-0.52, -2.3, -1.43], "O114": [-2.67, -0.38, -0.9], "Hf40": [-1.83, 2.08, 0.93], "O195": [2.19, -1.66, -1.08], "O162": [-1.79, -1.97, 1.47], "O72": [1.38, -2.01, 1.88], "O109": [-0.46, -0.15, -3.21], "O98": [-0.89, 3.1, -0.69], "O91": [3.1, 0.73, -0.9], "Hf3": [-2.08, -1.52, -2.51], "O46": [-0.71, 2.69, 2.43], "O69": [1.73, 1.93, -2.66], "O207": [-3.12, 0.74, 1.95], "O191": [0.0, -3.83, 0.33], "Hf34": [0.88, 3.49, -1.67], "O49": [0.84, 0.98, 3.76], "Hf6": [0.27, -4.24, -1.83], "Hf14": [-2.3, 3.51, -2.2], "O107": [0.94, -3.22, -3.38], "O180": [0.85, 4.93, 0.02], "O77": [2.32, -4.32, -1.47], "O120": [-1.46, -2.33, -4.32], "O119": [1.04, 4.97, -2.95], "O84": [0.63, 2.48, -5.34], "O97": [-2.58, -0.03, -5.38], "O171": [-1.32, -5.31, -2.64], "O100": [-5.24, 2.91, -2.07], "O163": [3.97, 2.84, -4.06], "O160": [-3.4, 4.3, -3.82], "Hf11": [2.66, 2.41, -5.65], "Hf2": [-2.87, -1.98, -5.87], "O194": [3.69, 0.57, -5.74], "O56": [-4.76, 1.42, -5.02], "O108": [-3.61, -3.75, -5.09], "O181": [2.21, 4.4, -5.59], "Hf39": [-0.12, 1.05, -7.55], "Hf9": [-5.06, 3.41, -4.58], "O103": [-1.38, -2.76, -7.01], "Hf29": [-3.54, 1.2, -6.74], "O211": [-4.96, -1.6, -5.8], "O65": [1.98, 1.57, -7.55], "O105": [-1.99, 0.08, -7.91], "O113": [-4.02, 3.28, -6.46], "O204": [4.32, 2.78, -6.95], "O89": [-3.6, -2.02, -7.88], "Hf12": [3.9, 1.03, -7.99], "Hf31": [-1.73, -1.69, -8.91], "O184": [5.35, 5.14, -5.54], "Hf13": [5.44, 4.43, -7.49]}}, "change of HSE06's formation energy in a cell of twice the area, eV": 0.54, "higher_forms_without_the_electronic_search": {"r²SCAN": [{"eV_higher": 0.03, "net_spin_moment_mu_B": 0, "new_bonds_angstrom": {"Hf6–O180": 2.66, "Hf9–O100": 2.51, "Hf14–O171": 2.43, "Hf20–N226": 1.93, "Hf24–O50": 2.17, "Hf24–N226": 2.18, "Hf39–O105": 2.14, "Hf40–O98": 2.13, "Hf40–O209": 2.18, "O44–Si136": 1.89, "O50–N226": 1.41}, "broken_bonds_angstrom": {"Hf2–O105": 3.04, "Hf6–O98": 4.01, "Hf9–O204": 2.97, "Hf11–O69": 3.16, "Hf18–O171": 2.97, "Hf20–O50": 3.33, "Hf28–O89": 3.31, "Hf34–O50": 4.26, "Hf40–O114": 3.18}}, {"eV_higher": 0.11, "net_spin_moment_mu_B": 0, "new_bonds_angstrom": {"Hf9–O100": 2.56, "Hf20–N226": 2.27, "Hf24–N226": 2.31, "Hf39–O105": 2.12, "Hf40–O98": 2.13, "Hf40–O209": 2.39, "Hf40–N226": 2.19, "O44–Si136": 1.89, "O50–N226": 1.52}, "broken_bonds_angstrom": {"Hf2–O105": 3.04, "Hf6–O98": 3.74, "Hf10–O220": 2.98, "Hf11–O69": 2.98, "Hf28–O89": 3.33, "Hf40–O114": 3.05}}, {"eV_higher": 0.39, "net_spin_moment_mu_B": 0, "new_bonds_angstrom": {"Hf8–O71": 2.44, "Hf9–O100": 2.29, "Hf14–O50": 2.16, "Hf19–O76": 2.38, "Hf20–N226": 2.38, "Hf24–N226": 2.2, "Hf39–O105": 2.36, "Hf40–O209": 2.26, "Hf40–N226": 2.24, "O44–Si136": 2.01, "O114–N226": 1.57}, "broken_bonds_angstrom": {"Hf9–O204": 3.15, "Hf11–O69": 3.37, "Hf17–O78": 3.26, "Hf20–O50": 3.35, "Hf25–O114": 3.08, "Hf28–O89": 3.15, "Hf35–O43": 3.1}}, {"eV_higher": 0.63, "net_spin_moment_mu_B": 2, "new_bonds_angstrom": {"Hf8–O71": 2.81, "Hf14–O171": 2.6, "Hf24–N226": 2.21, "Hf40–O209": 2.39, "Hf40–N226": 2.18, "O44–Si136": 1.92}}, {"eV_higher": 0.74, "net_spin_moment_mu_B": 0, "new_bonds_angstrom": {"Hf9–O100": 2.74, "Hf20–N226": 2.42, "Hf24–N226": 2.14, "Hf39–O105": 2.47, "Hf40–N226": 2.1, "O114–N226": 1.54}, "broken_bonds_angstrom": {"Hf9–O204": 2.87, "Hf11–O69": 2.95, "Hf17–O78": 3.05, "Hf25–O114": 2.86, "Hf28–O89": 3.09}}, {"eV_higher": 0.81, "net_spin_moment_mu_B": 0, "new_bonds_angstrom": {"Hf24–N226": 2.04, "Hf40–N226": 2.1, "O162–N226": 1.54}}]}}, {"charge": "0", "formation_energy_eV": {"HSE06": 5.36, "HISS": 5.47, "r²SCAN": 5.32}, "in_HSE06": {"net_spin_moment_mu_B": 1, "atoms": [{"atom": "N226", "bonds_angstrom": {"Hf40": 2.138, "Hf24": 2.152, "Hf20": 2.192}, "bond_angles_degrees": [99.4, 127.3, 129.3], "iao_charge": -0.69}, {"atom": "Hf9", "bonds_angstrom": {"O160": 2.016, "O184": 2.048, "O56": 2.053, "O163": 2.143, "O113": 2.194, "O100": 2.527}, "iao_charge": 1.62, "iao_charge_in_the_clean_stack": 1.58}, {"atom": "O204", "bonds_angstrom": {"Hf12": 2.054, "Hf13": 2.057, "Hf11": 2.16}, "bond_angles_degrees": [91.3, 131.6, 134.5], "iao_charge": -0.77, "iao_charge_in_the_clean_stack": -0.78}, {"atom": "Hf11", "bonds_angstrom": {"O181": 1.995, "O84": 2.028, "O163": 2.108, "O194": 2.149, "O204": 2.16, "O65": 2.227}, "iao_charge": 1.59, "iao_charge_in_the_clean_stack": 1.6}, {"atom": "O69", "bonds_angstrom": {"Hf20": 2.074, "Hf34": 2.112, "Hf8": 2.139}, "bond_angles_degrees": [99.0, 102.7, 118.9], "iao_charge": -0.79, "iao_charge_in_the_clean_stack": -0.83}, {"atom": "Hf20", "bonds_angstrom": {"O69": 2.074, "O106": 2.085, "O195": 2.092, "O91": 2.117, "O109": 2.139, "N226": 2.192}, "iao_charge": 1.51, "iao_charge_in_the_clean_stack": 1.57}, {"atom": "O50", "bonds_angstrom": {"Hf40": 1.989, "Hf34": 2.06, "Hf14": 2.197}, "bond_angles_degrees": [93.6, 111.1, 151.0], "iao_charge": -0.76, "iao_charge_in_the_clean_stack": -0.78}, {"atom": "Hf28", "bonds_angstrom": {"O115": 2.02, "O75": 2.021, "O216": 2.029, "O183": 2.043, "O92": 2.115, "O212": 2.336}, "iao_charge": 1.58, "iao_charge_in_the_clean_stack": 1.59}], "new_bonds_angstrom": {"Hf9–O100": 2.53, "Hf14–O50": 2.2, "Hf20–N226": 2.19, "Hf24–N226": 2.15, "Hf39–O105": 2.32, "Hf40–N226": 2.14}, "broken_bonds_angstrom": {"Hf9–O204": 3.05, "Hf11–O69": 3.22, "Hf20–O50": 3.25, "Hf28–O89": 3.17}, "largest_move_of_a_host_atom_angstrom": {"within 5 Å": 0.79, "beyond": 0.46}, "hirshfeld_spins": {"N226": 0.75}, "hyperfine_couplings_MHz": [{"atom": "N226", "isotope": "N-14", "isotropic": 20.2, "principal_values": [-17.5, -17.2, 95.2]}, {"atom": "O114", "isotope": "O-17", "isotropic": -26.7, "principal_values": [-43.5, -18.3, -18.2]}, {"atom": "Hf40", "isotope": "Hf-177", "isotropic": -27.9, "principal_values": [-29.0, -28.1, -26.6]}, {"atom": "Hf24", "isotope": "Hf-177", "isotropic": -21.1, "principal_values": [-23.5, -21.9, -18.1]}], "localised_orbitals": [{"eV": 0.03, "spin": "down", "filling": 1.0, "share_on_the_near_atoms": 0.63, "largest_shares": {"N226": 0.37, "O50": 0.14, "O98": 0.14, "O171": 0.06}}, {"eV": 3.05, "spin": "down", "filling": 0.0, "share_on_the_near_atoms": 0.96, "largest_shares": {"N226": 0.65}}], "included_correction_for_periodic_images_eV": 0.0, "near_atoms_angstrom": {"N226": [0.0, 0.0, 0.0], "Hf40": [-1.53, 1.39, 0.56], "Hf24": [0.2, -2.08, 0.51], "Hf20": [1.24, 0.05, -1.8], "O114": [-2.52, -0.24, -0.67], "O50": [-0.71, 2.48, -0.89], "O80": [-0.49, -2.39, -1.44], "O195": [2.11, -1.66, -0.96], "O162": [-1.62, -1.91, 1.42], "O46": [-0.56, 2.12, 2.14], "O109": [-0.51, -0.07, -3.03], "O91": [2.98, 0.72, -0.8], "O72": [1.52, -2.14, 1.94], "Hf3": [-2.07, -1.53, -2.45], "O69": [1.65, 1.93, -2.58], "O207": [-3.03, 0.59, 2.05], "O49": [1.04, 0.78, 3.69], "Hf34": [0.83, 3.63, -1.62], "O106": [2.02, -0.93, -3.47], "Hf14": [-2.25, 3.56, -2.02], "Hf8": [3.71, 2.22, -2.05], "O84": [0.56, 2.53, -5.36], "O163": [3.91, 2.83, -4.02], "O100": [-5.26, 2.83, -2.03], "O160": [-3.4, 4.29, -3.75], "Hf11": [2.57, 2.5, -5.61], "O194": [3.58, 0.6, -5.72], "O56": [-4.85, 1.46, -4.92], "O181": [2.18, 4.45, -5.62], "Hf9": [-5.09, 3.45, -4.47], "O65": [1.89, 1.59, -7.52], "O113": [-4.07, 3.28, -6.4], "O204": [4.24, 2.81, -6.94], "Hf12": [3.83, 1.07, -7.94], "O184": [5.34, 5.13, -5.5], "Hf13": [5.4, 4.44, -7.43], "O92": [-3.77, 5.24, -7.99], "O115": [-2.46, -3.61, -9.64], "O183": [5.17, -3.67, -8.99], "Hf28": [-4.19, -4.63, -9.73], "O212": [5.06, 4.83, -9.53], "O216": [-3.2, 4.77, -10.5], "O75": [-4.57, -3.9, -11.58]}}, "higher_forms_without_the_electronic_search": {"HSE06": [{"eV_higher": 0.18, "net_spin_moment_mu_B": 1, "new_bonds_angstrom": {"Hf20–N226": 2.22, "Hf24–N226": 2.08, "Hf40–N226": 2.09}}], "r²SCAN": [{"eV_higher": 0.15, "net_spin_moment_mu_B": 1, "new_bonds_angstrom": {"Hf20–N226": 2.21, "Hf24–N226": 2.08, "Hf40–N226": 2.09}}]}}, {"charge": "−1", "formation_energy_eV": {"HSE06": 7.31, "HISS": 8.09, "r²SCAN": 6.54}, "in_HSE06": {"net_spin_moment_mu_B": 0, "atoms": [{"atom": "N226", "bonds_angstrom": {"Hf40": 2.008, "Hf24": 2.034, "Hf20": 2.049}, "bond_angles_degrees": [102.2, 125.0, 127.4], "iao_charge": -0.9}, {"atom": "Hf9", "bonds_angstrom": {"O160": 1.99, "O56": 2.047, "O184": 2.064, "O163": 2.109, "O113": 2.166, "O100": 2.742}, "iao_charge": 1.61, "iao_charge_in_the_clean_stack": 1.58}, {"atom": "O204", "bonds_angstrom": {"Hf13": 2.061, "Hf12": 2.075, "Hf11": 2.148}, "bond_angles_degrees": [91.9, 128.2, 135.3], "iao_charge": -0.77, "iao_charge_in_the_clean_stack": -0.78}, {"atom": "Hf11", "bonds_angstrom": {"O181": 1.989, "O84": 2.057, "O163": 2.075, "O204": 2.148, "O194": 2.162, "O65": 2.234}, "iao_charge": 1.59, "iao_charge_in_the_clean_stack": 1.6}, {"atom": "O69", "bonds_angstrom": {"Hf34": 2.114, "Hf20": 2.122, "Hf8": 2.133}, "bond_angles_degrees": [98.4, 102.0, 113.5], "iao_charge": -0.8, "iao_charge_in_the_clean_stack": -0.83}, {"atom": "Hf20", "bonds_angstrom": {"N226": 2.049, "O195": 2.109, "O69": 2.122, "O91": 2.122, "O109": 2.178, "O106": 2.178}, "iao_charge": 1.47, "iao_charge_in_the_clean_stack": 1.57}, {"atom": "O50", "bonds_angstrom": {"Hf40": 2.006, "Hf34": 2.047, "Hf14": 2.205}, "bond_angles_degrees": [94.8, 112.3, 146.5], "iao_charge": -0.76, "iao_charge_in_the_clean_stack": -0.78}], "new_bonds_angstrom": {"Hf9–O100": 2.74, "Hf14–O50": 2.21, "Hf20–N226": 2.05, "Hf24–N226": 2.03, "Hf40–N226": 2.01}, "broken_bonds_angstrom": {"Hf9–O204": 2.87, "Hf11–O69": 3.12, "Hf20–O50": 3.05}, "largest_move_of_a_host_atom_angstrom": {"within 5 Å": 0.66, "beyond": 0.29}, "localised_orbitals": [{"eV": 0.38, "spin": "both", "filling": 1.0, "share_on_the_near_atoms": 0.77, "largest_shares": {"N226": 0.46, "O50": 0.14}}, {"eV": 0.95, "spin": "both", "filling": 1.0, "share_on_the_near_atoms": 0.94, "largest_shares": {"N226": 0.62}}], "included_correction_for_periodic_images_eV": 0.04, "near_atoms_angstrom": {"N226": [0.08, -0.03, 0.0], "Hf40": [-1.38, 1.26, 0.5], "Hf24": [0.19, -2.01, 0.46], "Hf20": [1.2, 0.08, -1.71], "O50": [-0.65, 2.39, -0.98], "O114": [-2.61, -0.29, -0.71], "O195": [2.08, -1.68, -0.96], "O162": [-1.65, -1.92, 1.39], "O80": [-0.57, -2.47, -1.47], "O46": [-0.55, 2.13, 2.11], "O109": [-0.49, -0.11, -3.06], "O91": [3.01, 0.73, -0.79], "O72": [1.46, -2.18, 1.96], "Hf3": [-2.11, -1.53, -2.44], "O69": [1.69, 1.94, -2.61], "O207": [-3.0, 0.54, 2.03], "O49": [1.05, 0.8, 3.68], "Hf34": [0.88, 3.61, -1.6], "O106": [2.03, -0.95, -3.44], "Hf14": [-2.22, 3.52, -2.03], "Hf8": [3.73, 2.19, -2.04], "O84": [0.57, 2.48, -5.43], "O100": [-5.26, 2.75, -1.93], "O163": [3.97, 2.89, -4.0], "Hf11": [2.62, 2.51, -5.53], "O160": [-3.43, 4.23, -3.78], "O194": [3.64, 0.6, -5.68], "O56": [-4.84, 1.46, -4.94], "O181": [2.17, 4.44, -5.59], "Hf9": [-5.09, 3.46, -4.57], "O65": [1.97, 1.67, -7.5], "O113": [-4.08, 3.27, -6.48], "O204": [4.29, 2.83, -6.85], "Hf12": [3.9, 1.08, -7.89], "O184": [5.34, 5.18, -5.55], "Hf13": [5.36, 4.48, -7.48]}}, "change of HSE06's formation energy in a cell of twice the area, eV": -0.08}], "to_add_to_HSE06's_formation_energies_eV": {"with O from amorphous HfO₂ that is in equilibrium with the element Hf": -5.2}, "agreement_of_the_functionals": {"formation_energies_of_one_sign": "4 of 7"}, "run_times": ["r²SCAN relaxation in our DFT code, 47 runs (225 atoms): 109 to 3,352 s each on 16 vCPUs (AMD EPYC, AMD EPYC 9R45, Intel Xeon, Intel Xeon Platinum 8488C).", "search of the defect's forms with the learned potential PET-MAD, 2 runs (225 atoms): 273 to 294 s each on 16 vCPUs (AMD EPYC).", "r²SCAN single point with a search for lower states in our DFT code, 11 runs (225 atoms): 203 to 640 s each on 16 vCPUs (AMD EPYC, Intel Xeon, Intel Xeon 6975P-C).", "r²SCAN rough single points on the proposed forms in our DFT code, 3 runs (225 atoms): 61 to 321 s each on 16 vCPUs (AMD EPYC 9755, Intel Xeon).", "relaxations with a learned potential, and not DFT, 13 runs (225 atoms): 7 to 18 s each on one shared H100.", "r²SCAN relaxation in our DFT code, 6 runs (225 atoms): 16 to 35 s each on one H100.", "HSE06 relaxation in our DFT code, 3 runs (225 atoms): 606 to 1,201 s each on 16 vCPUs (AMD EPYC, Intel Xeon).", "HSE06 single point with a search for lower states in our DFT code (225 atoms): 48 s on one H200.", "HSE06 relaxation in our DFT code, 13 runs (225 to 450 atoms): 22 to 173 s each on one H100.", "HSE06 relaxation in our DFT code, 6 runs (225 atoms): 793 to 1,326 s each on 32 vCPUs (AMD EPYC, Intel Xeon).", "HSE06 single point with a search for lower states in our DFT code, 13 runs (225 atoms): 43 to 297 s each on one H100.", "HSE06 single point with a search for lower states in our DFT code, 6 runs (225 atoms): 1,124 to 4,069 s each on 32 vCPUs (AMD EPYC, AMD EPYC 9755, Intel Xeon).", "r²SCAN single point with a search for lower states in our DFT code, 2 runs (225 atoms): 16 to 22 s each on one H100.", "HISS single point with a search for lower states in our DFT code, 2 runs (225 atoms): 61 to 75 s each on one H100.", "HISS single point with a search for lower states in our DFT code (225 atoms): 75 s on one H200.", "HISS single point with a search for lower states in our DFT code, 5 runs (225 atoms): 1,247 to 4,707 s each on 32 vCPUs (AMD EPYC, Intel Xeon).", "TASK single point with a search for lower states in our DFT code, 2 runs (225 atoms): 15 s each on one H100.", "TASK single point with a search for lower states in our DFT code, 6 runs (225 atoms): 191 to 2,170 s each on 16 vCPUs (AMD EPYC, Intel Xeon)."]}